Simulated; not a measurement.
{"formula": "LaCu3Ni4O12", "space_group": "Im-3", "property": "orbital make-up of the electronic states", "method": {"name": "r²SCAN+U (U = 3 eV on Cu and 2.4 eV on Ni), with Löwdin's projections of the states", "program": "our DFT code", "known_error": "In our tests on eleven compounds of Cr to Ni, VASP's U, which acts on other orbitals than our DFT code's, gave the d states 1 to 9 points more of the valence edge, in one made the lowest empty state another band's, and moved the d states' centre up by up to 0.4 eV and the anion's p down by up to 0.6 in the five where those were compared, while another choice of orbitals often changes a share by 10 to 60% of itself."}, "notes": ["Our DFT code projects the states on free atoms' orbitals, made orthogonal by Löwdin's method, and our own script averages over energy, so counts and shares are approximate.", "A shell's centre is the mean energy of the middle 80% of its filled states, over all its element's atoms, and its marks are the means around their 10% and 90% points. Its count includes its share of the bonds, so a formally empty shell has one too.", "What a shell has below the lowest energy that is counted, as in the 2s bands of N, O and F, is left out, so its count can be short.", "Energies are from the Fermi level, and states are counted down to −12 eV. A shell may have gaps between its marks, so its centre is a mean and needn't be a level. Weight in a distant band can pull a mark far out, and the centre too.", "The U lowers the filled states of the shell that it acts on and raises the empty ones, so these figures depend on its size.", "Densities of states are of both spins, and are converged to about 5%, except beside narrow peaks and in dips. Those at the Fermi level are averaged over about 0.1 eV, so beside a steep edge they take in its tail.", "The rest of the states lies in shells that aren't named, such as most elements' outer s, or in no orbital, as between the atoms. Most metals' empty p shells aren't projected on, so their neighbours' counts and shares take in part of that weight.", "The d shell of La is wide enough to take in part of the neighbours' states, so its weight in the filled states and at the Fermi level can be too high.", "The f shell of La is empty in the free atom, so its count is mixed in from other states, and its weight in the filled states and at the Fermi level depends much on the projection.", "The remaining notes are on the crystal's structure and ground state.", "r²SCAN+U can choose the wrong magnetic order, or give one to a crystal that really has none."], "caution": "The crystal's structure or ground state is in some doubt; see the notes after the results.", "structure": {"cell": {"a": 7.254}, "sites": [["La", "2a", 0, 0, 0], ["Cu", "6b", 0, 0.5, 0.5], ["Ni", "8c", 0.25, 0.25, 0.25], ["O", "24g", 0, 0.1744, 0.3119]], "relaxed_in": "r²SCAN+U (U = 3 eV on Cu and 2.4 eV on Ni)", "starting_structure": "a calculated one from the Alexandria database"}, "values": {"filled_shells": {"La 5d": {"electrons_per_atom": 1.1, "centre_eV": -3.56, "lower_mark_eV": -6.4, "upper_mark_eV": -1.0}, "La 4f": {"electrons_per_atom": 0.2, "centre_eV": -2.32, "lower_mark_eV": -5.7, "upper_mark_eV": -0.7}, "Cu 3d": {"electrons_per_atom": 9.1, "centre_eV": -4.16, "lower_mark_eV": -6.1, "upper_mark_eV": -2.2}, "Ni 3d": {"electrons_per_atom": 8.0, "centre_eV": -3.72, "lower_mark_eV": -6.1, "upper_mark_eV": -1.4}, "O 2p": {"electrons_per_atom": 4.9, "centre_eV": -3.3, "lower_mark_eV": -6.3, "upper_mark_eV": -0.8}}, "states_at_the_fermi_level_per_eV_per_atom": 0.18, "mean_states_per_eV_per_atom_in_ranges_from_the_fermi_level": {"−1.5 to 0 eV": 0.68, "−0.3 to 0 eV": 0.19, "0 to 0.3 eV": 0.17, "0 to 1.5 eV": 0.32}, "shares_at_the_fermi_level_percent": {"O 2p": 65, "Ni 3d": 24, "Cu 3d": 6, "the rest": 4}, "states_at_the_fermi_level_per_eV_per_atom_of_its_element": {"La 5d": 0.014, "La 4f": 0.006, "Cu 3d": 0.068, "Ni 3d": 0.21, "O 2p": 0.19}}, "ground_state": {"method": "r²SCAN+U", "program": "our DFT code", "energy_above_hull_meV_per_atom": 25, "magnetic_order": "ferromagnetic"}, "notes_on_the_results": {"notes": ["Within 1.5 eV of the Fermi level the density of states, per eV and atom and averaged over about 0.1 eV, is highest (1.25) at −0.90 eV. It stays above half of that from −1.28 to −0.53 eV. Within 1.5 eV of the Fermi level it is lowest (0.12) at +0.50 eV.", "The remaining notes are on the crystal's structure and ground state.", "The Ni ions lie on a symmetry axis and, by a rough count from the net moment, may have their d level partly filled, and no run started from a Jahn–Teller distortion that alternates from ion to ion. So r²SCAN+U could have missed a gap that needs such a distortion, or an order of the orbitals or charges.", "The electrons with a U may settle in several states, and this is the lowest that a search found in this cell.", "The crystal comes out as a metal with its U, which suits insulators: a U favours moments, and an order of charges or orbitals that would open a gap can be missed."]}, "run_times": {"this_property": ["Our DFT code, r²SCAN+U single point with density of states (20 atoms, 7×7×7 k-mesh, 13×13×13 k-mesh for the density of states, spin-polarised): 49 s on 16 vCPUs (AMD EPYC)."]}}